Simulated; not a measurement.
{"material": "Pm-3m ZrRh₃(111) on Fm-3m Ir(111)", "family": "joints between two conductors", "design": {"substrate": "Ir", "film": "ZrRh3", "fit": 1}, "method": "One abrupt interface between two stoichiometric slabs in vacuum, at 0 K, with the film strained to the substrate. Indices are on the axes of each space group's standard setting. Each crystal was relaxed beforehand in r²SCAN+rVV10 in VASP. The learned potential PET-MAD ranked its faces and endings, and with D3 chose the arrangement, and but for magnetic metals and some other magnets set the film's thinning and inner displacements and each slab's far face, which DFT holds as they are. r²SCAN+rVV10 in our DFT code (PAW, 480 eV, dipole correction) relaxed up to 6 Å on each side of the interface, and the same atoms of each slab alone, for up to three pairs of endings. The values are those of the pair with the highest work of separation less the cost of its two cuts, which is the potential's less what the bare slabs gain in DFT.", "check_against_measurements": {"summary": "The works were compared with published values for 30 pairs. The 6 pairs of solid elements, whose values rest on estimated surface energies, were 0.27 J/m² off (root mean square), but the 24 of a metal on a carbide, nitride or boride, mostly measured as liquid drops and then raised by 28% (the median by which the solid metals' calculated surface energies exceed their liquids' measured surface tensions), were 1.3 J/m² too high on average, and their differences hardly beat predicting none (1.15 against 1.26 J/m²). The work functions of 41 faces, nearly all of elements, were 0.31 eV off, and 0.11 eV too low on average. Works between other compounds, and the distance, are unchecked. About a fifth of the library was added after this comparison: most of its magnets, ordered alloys and semimetals, every crystal of over 24 atoms, and those with Pr, Nd or a noble gas.", "properties": {"work of separation": {"bar": "missed, with an error in a change of 1.18 J/m², against a bar of 0.45 and 1.44 for predicting no change", "least_change_taken_as_resolved": "1.45 J/m²"}, "contact potential": {"bar": "missed, with an error in a change of 0.41 eV, against a bar of 0.30 and 0.82 for predicting no change", "least_change_taken_as_resolved": "0.45 eV"}}}, "warnings": ["Nothing tests how far the two crystals would react in time, or whether this interface could be grown. Other faces, endings or oxygen contents can give very different values."], "substrate": {"formula": "Ir", "space_group": "Fm-3m", "lattice_lengths_A": [3.833, 3.833, 3.833], "face": "(111)", "cells_in_the_ending": 1, "outer_planes_before_relaxing": "Ir, Ir at 2.2 Å", "bare_work_function_eV": 5.63}, "film": {"formula": "ZrRh3", "space_group": "Pm-3m", "lattice_lengths_A": [3.922, 3.922, 3.922], "face": "(111)", "cells_in_the_ending": 1, "outer_planes_before_relaxing": "ZrRh₃, ZrRh₃ at 2.3 Å", "on_the_relaxed_bare_face": "each element's outermost atom lies at a depth of 0.0 Å for Rh and 0.0 Å for Zr", "note": "The lattice lengths are the unstrained crystal's, and the bare levels the strained film's.", "bare_work_function_eV": 4.58}, "fit": "1 cell of ZrRh₃(111) on 4 of Ir(111), with [1-10] along [10-1], in 25.4 Å² and 48 atoms; the film is strained by −2.3% and −2.3% in the plane and +1.5% along its normal", "values": {"work_of_separation_J_per_m2": 5.68, "shortest_distance_across_A": 2.7, "contact_potential_eV": -1.05}, "standard_errors": {}, "definitions": {"work_of_separation_J_per_m2": "The energy to part the interface into two relaxed slabs, with the film still strained.", "shortest_distance_across_A": "The shortest distance between an atom of the substrate and one of the film.", "contact_potential_eV": "The film's work function less the substrate's, on the bare faces that join."}, "search": ["the learned potential PET-MAD, with D3's dispersion, relaxed 32 placings, and has a work of separation of 5.70 J/m² for this one", "ZrRh₃ ends, before relaxing and in one cell of its face, in ZrRh₃, ZrRh₃ at 2.3 Å"], "other_endings": [], "bonding": "shortest distance across 2.70 Å (Rh–Ir, the film's atom first); contacts within 1.17 times their covalent radii and 0.7 Å of both atoms' shortest: Rh–Ir 35.4 per nm² at 2.70–2.72 Å, Zr–Ir 11.8 per nm² at 2.84–2.85 Å", "structure": {"cell_A": [[5.42, 0.0, 0.0], [-2.71, 4.694, 0.0], [0.0, 0.0, 38.4]], "symbols": "Ir Ir Ir Ir Ir Ir Ir Ir Ir Ir Ir Ir Ir Ir Ir Ir Ir Ir Ir Ir Ir Ir Ir Ir Zr Rh Rh Rh Zr Rh Rh Rh Zr Rh Rh Rh Zr Rh Rh Rh Zr Rh Rh Rh Zr Rh Rh Rh", "substrate_atoms": 24, "positions_from_the_learned_potential_A": [[1.36, 0.78, 6.87], [0.0, 1.56, 9.04], [0.0, 0.0, 11.24], [1.35, 0.78, 13.46], [0.0, 1.57, 15.69], [-2.69, 4.69, 17.89], [0.0, 3.13, 6.87], [-1.35, 3.91, 9.04], [-1.36, 2.35, 11.24], [-0.0, 3.13, 13.46], [-1.36, 3.91, 15.63], [-1.36, 2.37, 17.89], [4.07, 0.78, 6.87], [2.71, 1.56, 9.04], [2.71, -0.0, 11.24], [4.06, 0.78, 13.48], [2.71, 1.57, 15.69], [-0.02, 4.69, 17.89], [2.71, 3.13, 6.87], [1.36, 3.91, 9.04], [1.36, 2.35, 11.24], [2.71, 3.13, 13.46], [1.35, 3.91, 15.69], [1.35, 2.35, 17.89], [1.36, 2.35, 31.51], [2.7, 0.0, 31.53], [0.01, 0.0, 31.53], [-1.36, 2.36, 31.53], [-1.36, 3.92, 29.28], [-0.0, 1.57, 29.28], [2.7, 1.57, 29.28], [1.35, 3.91, 29.28], [4.06, 0.79, 27.0], [2.71, 3.13, 27.0], [-0.0, 3.13, 27.0], [1.35, 0.79, 27.0], [1.35, 2.35, 24.73], [2.71, 0.0, 24.72], [5.42, 0.0, 24.72], [4.06, 2.35, 24.72], [-1.36, 3.92, 22.43], [0.0, 1.57, 22.44], [2.7, 1.57, 22.44], [1.35, 3.91, 22.44], [4.06, 0.78, 20.23], [2.69, 3.12, 20.11], [0.02, 3.12, 20.11], [1.36, 0.81, 20.11]], "relaxed_positions_A": [[1.36, 0.78, 6.87], [0.0, 1.56, 9.04], [0.0, 0.0, 11.24], [1.35, 0.78, 13.45], [-0.0, 1.57, 15.68], [-2.71, 4.7, 17.89], [0.0, 3.13, 6.87], [-1.35, 3.91, 9.04], [-1.36, 2.35, 11.24], [-0.0, 3.13, 13.45], [-1.36, 3.91, 15.62], [-1.37, 2.37, 17.89], [4.07, 0.78, 6.87], [2.71, 1.56, 9.04], [2.71, 0.0, 11.24], [4.06, 0.78, 13.46], [2.7, 1.57, 15.68], [-0.02, 4.7, 17.89], [2.71, 3.13, 6.87], [1.36, 3.91, 9.04], [1.36, 2.35, 11.24], [2.71, 3.13, 13.45], [1.35, 3.91, 15.68], [1.34, 2.35, 17.88], [1.34, 2.36, 31.54], [2.69, 0.01, 31.55], [-0.01, 0.01, 31.55], [-1.37, 2.37, 31.55], [-1.37, 3.92, 29.31], [-0.01, 1.58, 29.31], [2.69, 1.58, 29.31], [1.34, 3.92, 29.31], [4.05, 0.79, 27.03], [2.7, 3.14, 27.03], [-0.02, 3.14, 27.03], [1.34, 0.79, 27.03], [1.34, 2.35, 24.75], [2.7, 0.01, 24.74], [5.41, 0.01, 24.74], [4.05, 2.36, 24.74], [-1.37, 3.92, 22.46], [-0.0, 1.58, 22.44], [2.7, 1.57, 22.45], [1.35, 3.91, 22.44], [4.06, 0.79, 20.25], [2.68, 3.12, 20.1], [0.01, 3.12, 20.1], [1.35, 0.81, 20.1]], "largest_force_eV_per_A": 0.014}, "run_times": ["structure search with the learned potential PET-MAD and D3 (48 atoms): 70 s on 16 vCPUs (Intel Xeon).", "r²SCAN+rVV10 relaxation of a slab in our DFT code, 3 runs (24 to 48 atoms): 20 to 126 s each on 16 vCPUs (AMD EPYC, Intel Xeon).", "r²SCAN+rVV10 single point of a slab in our DFT code, 3 runs (24 to 48 atoms): 65 to 162 s each on 16 vCPUs (Intel Xeon)."]}